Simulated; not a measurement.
{"formula": "Cu5Al", "space_group": "C2/m", "property": "orbital make-up of the electronic states", "method": {"name": "r²SCAN, with Löwdin's projections of the states", "program": "our DFT code", "known_error": "In our tests on 61 crystals, our DFT code and VASP agreed within 0.05 eV on a centre and 1 point on a share nine times in ten, but another choice of orbitals often changes a share by 10 to 60% of itself, and typically moves a centre by 0.1 eV, or by 0.3 for an early metal's d and 0.7 for a metal's p."}, "notes": ["Our DFT code projects the states on free atoms' orbitals, made orthogonal by Löwdin's method, and our own script averages over energy, so counts and shares are approximate.", "A shell's centre is the mean energy of the middle 80% of its filled states, over all its element's atoms, and its marks are the means around their 10% and 90% points. Its count includes its share of the bonds, so a formally empty shell has one too.", "Energies are from the Fermi level, and states are counted down to −12 eV, or −17 for Al 3p. A shell may have gaps between its marks, so its centre is a mean and needn't be a level. Weight in a distant band can pull a mark far out, and the centre too.", "Densities of states are of both spins, and are converged to about 5%, except beside narrow peaks and in dips. Those at the Fermi level are averaged over about 0.1 eV, so beside a steep edge they take in its tail."], "caution": "Some of these results are doubtful; see the notes after them.", "structure": {"cell": {"a": 8.13, "b": 3.603, "c": 5.133, "beta": 108.73}, "sites": [["Cu", "2a", 0, 0, 0], ["Cu", "4i", 0.3329, 0, 0.6694], ["Cu", "4i", 0.3338, 0, 0.1646], ["Al", "2c", 0, 0, 0.5]], "relaxed_in": "r²SCAN", "starting_structure": "a calculated one from the Alexandria database"}, "values": {"filled_shells": {"Cu 3d": {"electrons_per_atom": 9.8, "centre_eV": -3.34, "lower_mark_eV": -4.8, "upper_mark_eV": -2.1}, "Al 3p": {"electrons_per_atom": 2.8, "centre_eV": -4.17, "lower_mark_eV": -7.5, "upper_mark_eV": -0.6}}, "states_at_the_fermi_level_per_eV_per_atom": 0.28, "mean_states_per_eV_per_atom_in_ranges_from_the_fermi_level": {"−1.5 to 0 eV": 0.33, "−0.3 to 0 eV": 0.3, "0 to 0.3 eV": 0.28, "0 to 1.5 eV": 0.25}, "shares_at_the_fermi_level_percent": {"Cu 3d": 28, "Al 3p": 26, "the rest": 46}, "states_at_the_fermi_level_per_eV_per_atom_of_its_element": {"Cu 3d": 0.095, "Al 3p": 0.44}}, "ground_state": {"method": "r²SCAN", "program": "our DFT code", "energy_above_hull_meV_per_atom": 8, "magnetic_order": "none"}, "notes_on_the_results": {"notes": ["Within 1.5 eV of the Fermi level the density of states, per eV and atom and averaged over about 0.1 eV, is highest (0.42) at the lower end of that range. Within 1.5 eV of the Fermi level it is lowest (0.22) at the upper end of that range.", "The rest of the states lies in shells that aren't named, such as most elements' outer s, or in no orbital, as between the atoms. At the Fermi level it is so large that the named shells are a poor description. Most metals' empty p shells aren't projected on, so their neighbours' counts and shares take in part of that weight.", "The remaining notes are on the crystal's structure and ground state.", "The crystal lies 8 meV per atom above another structure of this formula, one from Alexandria in space group P-62m."]}, "run_times": {"this_property": ["Our DFT code, r²SCAN single point with density of states (6 atoms, 847 k-points, 5,600-point k-mesh for the density of states): 21 s on 16 vCPUs (AMD EPYC)."]}}